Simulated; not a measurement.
{"formula": "AlAs", "space_group": "P6_3/mmc", "property": "plasma frequency and Fermi velocity", "method": {"name": "r²SCAN", "program": "The DFT code and BoltzTraP2 26.3.1", "known_error": "In our tests on 28 metals, its plasma frequencies missed the measured ones by 13% in the median and were mostly too high, most of all in the magnets Fe and FeSn, at 1.7 and 2.6 times the measured."}, "notes": ["BoltzTraP2 interpolated the bands from 216 irreducible k-points. The sums over the Fermi surface are at 300 K, without spin–orbit coupling. The plasma frequency is Drude's, unscreened. All electrons are taken to have one mean free path λ, which isn't calculated. Correlations that make electrons heavier are left out.", "The remaining notes are on the crystal's structure and ground state.", "A real form can lie above another if it is made at high pressure or temperature. DFT can also misrank two forms, as r²SCAN puts rutile above anatase, and hcp Co above bcc."], "structure": {"cell": {"a": 3.761, "c": 5.902}, "sites": [["Al", "2a", 0, 0, 0], ["As", "2c", "1/3", "2/3", 0.25]], "relaxed_in": "r²SCAN", "starting_structure": "a calculated one from the Materials Project"}, "values": {"plasma_frequency_eV": 3.68, "rms_fermi_velocity_1e5_m_per_s": 8.17, "resistivity_times_mean_free_path_1e-16_ohm_m2": 32.8, "lowest_plasma_frequency_eV": 3.41, "highest_plasma_frequency_eV": 4.17, "resistivity_times_mean_free_path_along_best_axis_1e-16_ohm_m2": 26.4, "resistivity_times_mean_free_path_along_worst_axis_1e-16_ohm_m2": 37.3}, "ground_state": {"method": "r²SCAN", "program": "dft", "energy_above_hull_meV_per_atom": 318, "magnetic_order": "none"}, "notes_on_the_results": {"notes": ["The plasma frequency is 3.41 eV in the ab plane and 4.17 along c, with a root mean square of 3.68.", "The resistivity times λ is 37.3 × 10⁻¹⁶ Ω m² in the ab plane and 26.4 along c, with a harmonic mean of 32.8.", "The remaining notes are on the crystal's structure and ground state.", "The crystal lies 318 meV per atom above another structure of this formula, a measured one (COD 1540257) in space group F-43m."]}, "run_times": {"this_property": ["r²SCAN single point with band energies, 3 runs (4 atoms, 847 k-points): from 6 s (bands at 95 k-points) to 9 s (bands at 320 k-points) on 4 vCPUs (AMD EPYC), summing to 21 s.", "BoltzTraP2, band interpolation and Boltzmann transport, 2 runs (4 atoms, 5 bands): 8 s (216 irreducible k-points) and 11 s (95 irreducible k-points) on 4 vCPUs (Intel Xeon).", "Together these used 2.7 vCPU-minutes."]}}